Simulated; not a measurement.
{"formula": "KNa(BH4)2", "space_group": "R-3m", "property": "Bader charges", "method": {"name": "r²SCAN, with Bader's analysis of the density", "program": "our DFT code", "known_error": "In our tests on over 100 crystals, our DFT code's and VASP's mean charges of an element differed by 0.01 e in the median, and by about 0.3 e at most, in perchlorates, where our DFT code's match a calculation with all the electrons."}, "notes": ["A Bader charge is not an oxidation state: in a salt it's usually smaller, and in an alloy it also counts how the atoms share the space.", "Our own script averages the atoms' charges, and gives any maximum of the density on a bond between two like atoms of a non-metal or metalloid to those atoms.", "The remaining notes are on the crystal's structure and ground state.", "The gap in r²SCAN is typically 20 to 30% too narrow, by our tests."], "caution": "The crystal's structure or ground state is in some doubt; see the notes after the results.", "structure": {"cell": {"a": 4.587, "c": 20.235}, "sites": [["K", "3a", 0, 0, 0], ["Na", "3b", 0, 0, 0.5], ["B", "6c", 0, 0, 0.2384], ["H", "6c", 0, 0, 0.1782], ["H", "18h", 0.1447, 0.8553, 0.2592]], "relaxed_in": "r²SCAN", "starting_structure": "a calculated one from the Materials Project"}, "values": {"mean_charges_e": {"K": 0.86, "Na": 0.9, "B": 1.8, "H": -0.67}, "mean_basin_volumes_Å3": {"K": 20.3, "Na": 9.5, "B": 3.9, "H": 10.7}}, "ground_state": {"method": "r²SCAN", "program": "our DFT code", "energy_above_hull_meV_per_atom": 1, "magnetic_order": "none"}, "notes_on_the_results": {"notes": ["The remaining notes are on the crystal's structure and ground state.", "Only estimates put some other structures of this formula higher, so one may still be lower. They rest on stored DFT results in our DFT code's r²SCAN+rVV10, shifted by a fit to the scale of our DFT code's r²SCAN. Only the shift depends on structures that a learned potential relaxed."]}, "run_times": {"this_property": ["Our DFT code, r²SCAN single point with Bader charges (12 atoms, 320 k-points): 10 s on 4 vCPUs (Intel Xeon)."]}}